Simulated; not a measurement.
{"formula": "CaMg2Au8", "space_group": "C2/m", "property": "orbital make-up of the electronic states", "method": {"name": "r²SCAN, with Löwdin's projections of the states", "program": "our DFT code", "known_error": "In our tests on 61 crystals, our DFT code and VASP agreed within 0.05 eV on a centre and 1 point on a share nine times in ten, but another choice of orbitals often changes a share by 10 to 60% of itself, and typically moves a centre by 0.1 eV, or by 0.3 for an early metal's d and 0.7 for a metal's p."}, "notes": ["Our DFT code projects the states on free atoms' orbitals, made orthogonal by Löwdin's method, and our own script averages over energy, so counts and shares are approximate.", "A shell's centre is the mean energy of the middle 80% of its filled states, over all its element's atoms, and its marks are the means around their 10% and 90% points. Its count includes its share of the bonds, so a formally empty shell has one too.", "Energies are from the Fermi level, and states are counted down to −12 eV. A shell may have gaps between its marks, so its centre is a mean and needn't be a level. Weight in a distant band can pull a mark far out, and the centre too.", "Densities of states are of both spins, and are converged to about 5%, except beside narrow peaks and in dips. Those at the Fermi level are averaged over about 0.1 eV, so beside a steep edge they take in its tail.", "The empty d shell of Ca is projected on for the shares, and not for the counts.", "The d shell of Ca is wide enough to take in part of the neighbours' states, so its weight at the Fermi level can be too high.", "These states are calculated without spin–orbit coupling, which would split Au 5d."], "caution": "Some of these results are doubtful; see the notes after them.", "structure": {"cell": {"a": 15.014, "b": 4.105, "c": 6.79, "beta": 107.27}, "sites": [["Ca", "2a", 0, 0, 0], ["Mg", "4i", 0.2776, 0, 0.3435], ["Au", "4i", 0.1029, 0, 0.4595], ["Au", "4i", 0.1821, 0, 0.9116], ["Au", "4i", 0.3537, 0, 0.7923], ["Au", "4i", 0.455, 0, 0.2828]], "relaxed_in": "r²SCAN", "starting_structure": "a calculated one from the Alexandria database"}, "values": {"filled_shells": {"Au 5d": {"electrons_per_atom": 9.8, "centre_eV": -4.6, "lower_mark_eV": -6.2, "upper_mark_eV": -3.0}}, "states_at_the_fermi_level_per_eV_per_atom": 0.24, "mean_states_per_eV_per_atom_in_ranges_from_the_fermi_level": {"−1.5 to 0 eV": 0.28, "−0.3 to 0 eV": 0.28, "0 to 0.3 eV": 0.24, "0 to 1.5 eV": 0.26}, "shares_at_the_fermi_level_percent": {"Au 5d": 15, "Ca 3d": 11, "the rest": 74}, "states_at_the_fermi_level_per_eV_per_atom_of_its_element": {"Ca 3d": 0.29, "Au 5d": 0.049}}, "ground_state": {"method": "r²SCAN", "program": "our DFT code", "energy_above_hull_meV_per_atom": 43, "magnetic_order": "none"}, "notes_on_the_results": {"notes": ["Within 1.5 eV of the Fermi level the density of states, per eV and atom and averaged over about 0.1 eV, is highest (0.32) at +1.45 eV. Within 1.5 eV of the Fermi level it is lowest (0.23) at +0.05 eV.", "The rest of the states lies in shells that aren't named, such as most elements' outer s, or in no orbital, as between the atoms. At the Fermi level it is so large that the named shells are a poor description. Most metals' empty p shells aren't projected on, so their neighbours' counts and shares take in part of that weight."]}, "run_times": {"this_property": ["Our DFT code, r²SCAN single point with density of states, 2 runs (11 atoms, 486 k-points, 2,890-point k-mesh for the density of states): 66 to 74 s each on 16 vCPUs (AMD EPYC).", "Of these, the runs added for the analysis of the shells (methods run: r²SCAN) used 20 vCPU-minutes.", "Of these, the runs added for the analysis of the Fermi level (methods run: r²SCAN) used 18 vCPU-minutes.", "A calculation may also rest on runs that weren't added for it."]}}